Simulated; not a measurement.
{"material": "amorphous SiO₂/largely crystalline HfO₂ with an oxide layer of 75% Zr and 25% Gd", "family": "dipole layers between amorphous silica and largely crystalline hafnia", "design": {"dopant": "Gd", "codopant": "Zr", "share": 75}, "added_cations_1e14_per_cm2": {"Gd": 1.81, "Zr": 5.44}, "method": "Learned potentials made this structure. NEP89 quenched the two films, and PET-MAD relaxed them, and then, with every mass set to 25 u, melted the middle of the stack at 5000 K, held it at 3200 K for 4.5 ps, cooled it to 1400 K in 9 ps and then to 100 K, and relaxed it. r²SCAN in VASP at 420 eV (PAW, Γ point, dipole correction) then relaxed it for up to 12 steps, towards 0.12 eV/Å. Atoms tagged 0 stayed where the potentials put them, and those tagged 2 moved as one body. A threshold shift is the vacuum step of a blank, which is the same stack with a layer of HfO₂, less this stack's. The learned potential is poor for open 4f shells, so it melted Y in place of Gd, and only the DFT relaxation tells the two apart. There Gd is trivalent, with its 4f electrons held in the core, so their levels are left out of the gap. Our DFT code has no PAW file of Eu, Gd or Yb with 4f in the core, so VASP calculated these cells. The undoped ones are our DFT code's.", "check_against_measurements": "This method missed its check: for six elements, differences between mean shifts were 0.32 V off, where 0.25 was allowed and predicting no change gives 0.44. That supports a large change's direction, and not its size. The other quantities are unchecked. Measured with Gd alone, in other stacks: about −0.35 V from a cap of unknown dose, though +0.11 V without the gate's silicon overlayer (Caraveo-Frescas et al., Applied Physics Letters, 2012). No measured shift was compared for Zr.", "limits": "There is no silicon channel, gate metal or fixed charge, and the layer was put at the interface by hand. The potentials have no explicit long-range electrostatics. PET-MAD's energies favour large dipoles more than r²SCAN's do, so it probably exaggerates differences between layers. The slab's free faces can set its gap. The melt's height is fixed by an assumed volume for each oxide, which the added thickness mostly repeats.", "note": "This is one small glass. Its step scatters from glass to glass by 0.6 to 1.2 V, depending on the layer, so only the mean of many is a prediction. A state's shares are of its weight inside VASP's PAW spheres, and another division would give other shares.", "zero_of_the_shifts": "The blank only adds HfO₂ to HfO₂, which should shift nothing, yet its vacuum step lies 0.26 ± 0.05 V from that of the stack with no layer, for an unknown cause. So the zero of these shifts is unsure by about that much, and those from the blank were mostly more negative than the measured ones. This layer's mean shift is negative from the blank and positive from the stack with no layer, so the calculation doesn't show which way it moves a threshold.", "threshold_shift_of_all_cells_V": {"mean": -0.094, "standard_error": 0.072, "cells": 128, "mean_from_the_stack_with_no_layer": 0.171}, "r2SCAN": {"vacuum_step_hafnia_less_silica_eV": -2.258, "slab_gap_eV": 3.555, "highest_filled_state_shares": {"O": 0.97, "Si": 0.0, "Hf": 0.0, "Gd": 0.02, "Zr": 0.01}, "lowest_empty_state_shares": {"O": 0.14, "Si": 0.0, "Hf": 0.86, "Gd": 0.0, "Zr": 0.0}, "threshold_shift_V": 0.562, "largest_force_left_eV_per_angstrom": 0.116, "dopants": {"Gd": {"effective_coordination_number": 5.22, "oxygen_bond_angstrom": 2.296, "share_of_its_oxygens_on_Si": 0.36, "share_of_its_oxygens_on_Hf": 0.36}, "Zr": {"effective_coordination_number": 4.93, "oxygen_bond_angstrom": 2.052, "share_of_its_oxygens_on_Si": 0.42, "share_of_its_oxygens_on_Hf": 0.42}}, "Si_O_Si_bridges": 42, "oxygens_on_one_Si": 12, "O_O_bonds": 0}, "structure_from_the_learned_potentials": {"cell_angstrom": [10.5, 10.5, 29.0], "elements": "O O O O O Si Si O O O O O O O Si O O Si O O O Si Si Si Si O O Si O O O Si O Si O O O O O O O Si O O O Si O Si O O Si Si O O Si O Si O O Si Si O O O Si O Si O O Si O Si O O O O Hf Hf O Hf Hf O O O O O O O O Hf O O Hf Hf O Hf O Hf Hf O O O Hf O Hf Hf O Hf O Hf O O O O Hf O Hf Hf O Hf O Hf O Hf O O O O O O O O O O O O O O O Hf Hf Hf O O O Gd Zr Zr Zr Zr O O O O Zr O Gd O O O O O O O Zr O O", "tags": "00010000110000011110000101110100111110010010011010111110110100111001111021121221221111122221212221111121122211212212122211121112221211222121211211111111111111111111111", "positions_angstrom": [[8.595, 2.858, 5.121], [7.49, 2.323, 7.431], [4.572, 2.184, 7.715], [4.663, 4.105, 12.406], [8.938, 7.068, 8.372], [7.246, 3.088, 6.022], [4.482, 1.883, 6.126], [7.182, 4.684, 6.304], [6.141, 2.065, 13.075], [2.958, 2.191, 9.835], [0.291, 10.341, 7.785], [3.583, 8.041, 5.669], [9.866, 8.601, 6.079], [5.073, 6.066, 6.233], [10.054, 2.414, 5.723], [7.226, 3.92, 11.697], [2.551, 6.534, 11.692], [4.219, 2.946, 9.208], [9.76, 4.365, 11.95], [5.875, 2.416, 5.442], [7.478, 7.368, 6.27], [3.532, 6.531, 6.273], [8.811, 2.454, 8.353], [3.306, 9.84, 12.417], [6.568, 6.095, 6.807], [8.56, 4.147, 8.849], [1.628, 0.115, 9.825], [10.376, 2.947, 12.444], [2.935, 6.519, 7.793], [3.746, 4.544, 9.303], [10.207, 0.818, 5.385], [3.209, 9.513, 6.256], [0.841, 3.408, 13.698], [9.619, 8.727, 11.576], [10.277, 9.824, 12.536], [0.728, 2.347, 11.19], [9.032, 1.197, 9.309], [2.65, 5.409, 5.459], [6.499, 6.269, 8.428], [5.431, 2.698, 10.304], [4.184, 0.282, 5.881], [2.167, 3.931, 6.0], [1.164, 5.606, 9.74], [8.343, 9.506, 7.898], [10.048, 2.59, 7.333], [8.069, 5.766, 9.002], [3.064, 3.291, 15.187], [9.527, 10.202, 8.795], [8.149, 6.037, 10.575], [0.786, 3.398, 5.297], [5.844, 3.127, 11.852], [1.951, 1.39, 10.772], [9.673, 9.305, 10.084], [3.579, 9.313, 10.826], [1.322, 6.917, 10.733], [2.064, 4.099, 7.634], [2.601, 9.353, 9.464], [2.588, 0.823, 12.153], [1.741, 9.798, 5.661], [8.322, 5.068, 11.858], [8.673, 8.107, 7.103], [3.147, 9.31, 7.859], [0.007, 7.34, 11.558], [4.555, 10.147, 13.338], [7.224, 7.462, 12.994], [3.262, 2.797, 5.595], [2.335, 5.307, 8.705], [5.73, 7.125, 12.492], [8.092, 8.432, 12.019], [1.563, 2.732, 14.985], [7.218, 8.179, 14.446], [0.245, 10.005, 6.195], [4.001, 2.708, 23.813], [4.776, 2.699, 19.954], [2.768, 9.392, 19.351], [1.559, 2.707, 23.873], [8.892, 1.022, 19.74], [2.709, 4.456, 23.448], [9.209, 7.956, 21.859], [1.106, 9.807, 18.25], [0.12, 6.206, 22.349], [9.25, 9.711, 23.809], [5.145, 6.205, 20.32], [2.232, 1.226, 18.614], [10.361, 8.077, 14.792], [2.22, 4.064, 18.738], [0.622, 3.026, 16.318], [9.249, 2.711, 23.811], [6.808, 2.708, 23.866], [2.708, 0.956, 23.446], [6.488, 0.959, 22.048], [7.864, 6.364, 19.473], [7.955, 4.458, 23.44], [3.858, 4.677, 19.781], [1.559, 9.705, 23.872], [0.122, 2.708, 22.343], [9.211, 0.964, 21.855], [0.833, 2.613, 18.317], [3.836, 0.756, 19.698], [5.175, 9.685, 20.218], [2.645, 6.409, 19.754], [7.972, 8.528, 17.692], [2.708, 7.955, 23.449], [5.051, 0.753, 18.171], [1.151, 5.969, 18.326], [5.37, 6.209, 22.339], [6.484, 4.459, 22.049], [7.955, 7.957, 23.441], [5.114, 4.772, 18.238], [6.191, 2.687, 18.156], [3.961, 0.959, 21.861], [7.515, 1.053, 18.178], [6.808, 6.209, 23.864], [4.001, 9.711, 23.818], [9.184, 7.986, 19.689], [3.96, 7.962, 21.862], [4.067, 7.856, 19.736], [7.958, 0.959, 23.438], [1.237, 0.957, 22.057], [0.124, 9.706, 22.342], [6.465, 0.619, 15.405], [8.753, 4.535, 19.778], [0.485, 5.804, 16.343], [5.371, 2.708, 22.34], [1.57, 9.347, 16.387], [7.634, 4.307, 17.836], [10.355, 2.645, 20.155], [1.235, 4.459, 22.062], [1.561, 6.206, 23.879], [4.004, 6.209, 23.815], [10.409, 9.721, 20.167], [6.809, 9.709, 23.867], [9.22, 10.433, 15.178], [10.216, 0.865, 18.15], [9.206, 4.464, 21.856], [3.957, 4.462, 21.859], [9.25, 6.208, 23.82], [7.862, 9.684, 19.984], [1.236, 7.952, 22.06], [6.515, 9.771, 18.5], [5.37, 9.709, 22.343], [6.7, 6.285, 17.618], [1.746, 1.141, 14.801], [6.486, 7.959, 22.05], [1.686, 8.045, 9.636], [4.644, 1.37, 14.638], [8.653, 8.471, 15.693], [4.13, 4.814, 16.234], [0.624, 10.013, 14.298], [4.139, 5.976, 12.686], [5.712, 5.89, 15.963], [5.266, 2.971, 16.451], [8.394, 3.146, 15.356], [7.726, 2.801, 19.961], [7.926, 1.48, 14.43], [5.442, 7.943, 18.226], [1.863, 7.285, 15.374], [0.235, 7.893, 18.312], [10.333, 6.167, 20.197], [8.33, 6.376, 16.36], [2.263, 8.961, 13.394], [10.128, 4.42, 18.278], [2.856, 6.255, 17.146], [8.04, 6.031, 13.136], [9.28, 4.604, 16.343], [3.424, 5.972, 14.505], [9.291, 1.894, 12.945]]}, "structure_after_r2SCAN": {"cell_angstrom": [10.5, 10.5, 29.0], "elements": "O O O O O Si Si O O O O O O O Si O O Si O O O Si Si Si Si O O Si O O O Si O Si O O O O O O O Si O O O Si O Si O O Si Si O O Si O Si O O Si Si O O O Si O Si O O Si O Si O O O O Hf Hf O Hf Hf O O O O O O O O Hf O O Hf Hf O Hf O Hf Hf O O O Hf O Hf Hf O Hf O Hf O O O O Hf O Hf Hf O Hf O Hf O Hf O O O O O O O O O O O O O O O Hf Hf Hf O O O Gd Zr Zr Zr Zr O O O O Zr O Gd O O O O O O O Zr O O", "tags": "00010000110000011110000101110100111110010010011010111110110100111001111021121221221111122221212221111121122211212212122211121112221211222121211211111111111111111111111", "positions_angstrom": [[8.595, 2.858, 5.121], [7.49, 2.323, 7.431], [4.572, 2.184, 7.715], [4.758, 3.998, 12.35], [8.938, 7.068, 8.372], [7.246, 3.088, 6.022], [4.482, 1.883, 6.126], [7.182, 4.684, 6.304], [6.301, 1.984, 12.979], [3.174, 2.132, 9.942], [0.291, 10.341, 7.785], [3.583, 8.041, 5.669], [9.866, 8.601, 6.079], [5.073, 6.066, 6.233], [10.054, 2.414, 5.723], [7.36, 3.9, 11.765], [2.575, 6.524, 11.602], [4.312, 2.958, 9.199], [9.856, 4.425, 11.94], [5.875, 2.416, 5.442], [7.478, 7.368, 6.27], [3.532, 6.531, 6.273], [8.811, 2.454, 8.353], [3.363, 9.884, 12.319], [6.568, 6.095, 6.807], [8.56, 4.14, 8.854], [1.656, 0.166, 9.737], [10.584, 3.034, 12.33], [2.935, 6.519, 7.793], [3.744, 4.541, 9.338], [10.207, 0.818, 5.385], [3.209, 9.513, 6.256], [1.2, 3.524, 13.427], [9.657, 8.715, 11.505], [10.327, 9.877, 12.363], [0.8, 2.456, 10.99], [9.03, 1.193, 9.314], [2.65, 5.409, 5.459], [6.499, 6.269, 8.428], [5.618, 2.768, 10.207], [4.184, 0.282, 5.881], [2.167, 3.931, 6.0], [1.131, 5.623, 9.696], [8.343, 9.506, 7.898], [10.048, 2.59, 7.333], [8.076, 5.761, 8.989], [3.243, 3.378, 15.113], [9.527, 10.202, 8.795], [8.155, 6.03, 10.563], [0.786, 3.398, 5.297], [5.982, 3.085, 11.792], [1.989, 1.41, 10.702], [9.729, 9.234, 10.004], [3.635, 9.377, 10.744], [1.319, 6.926, 10.687], [2.064, 4.099, 7.634], [2.612, 9.382, 9.425], [2.464, 0.783, 12.125], [1.741, 9.798, 5.661], [8.406, 5.1, 11.853], [8.673, 8.107, 7.103], [3.147, 9.31, 7.859], [0.018, 7.316, 11.542], [4.616, 10.244, 13.213], [7.264, 7.493, 12.909], [3.262, 2.797, 5.595], [2.335, 5.307, 8.705], [5.803, 7.108, 12.343], [8.123, 8.448, 11.919], [1.758, 2.854, 14.792], [7.249, 8.287, 14.316], [0.245, 10.005, 6.195], [4.136, 2.889, 23.43], [4.919, 2.877, 19.619], [2.924, 9.579, 18.985], [1.694, 2.888, 23.491], [9.026, 1.205, 19.394], [2.844, 4.637, 23.065], [9.344, 8.137, 21.476], [1.241, 9.994, 17.938], [0.255, 6.387, 21.966], [9.385, 9.892, 23.427], [5.282, 6.404, 19.95], [2.364, 1.41, 18.288], [10.479, 8.228, 14.529], [2.352, 4.238, 18.422], [0.718, 3.197, 16.023], [9.384, 2.892, 23.429], [6.943, 2.889, 23.484], [2.843, 1.137, 23.064], [6.624, 1.14, 21.666], [8.006, 6.55, 19.168], [8.09, 4.639, 23.058], [3.985, 4.875, 19.428], [1.694, 9.886, 23.49], [0.257, 2.889, 21.961], [9.346, 1.146, 21.473], [0.971, 2.794, 18.006], [3.984, 0.936, 19.322], [5.324, 9.884, 19.831], [2.802, 6.603, 19.391], [8.148, 8.706, 17.438], [2.843, 8.136, 23.067], [5.165, 0.961, 17.78], [1.29, 6.142, 17.989], [5.505, 6.39, 21.956], [6.62, 4.64, 21.667], [8.091, 8.138, 23.059], [5.279, 4.934, 17.932], [6.363, 2.901, 17.877], [4.096, 1.14, 21.479], [7.653, 1.275, 17.878], [6.944, 6.39, 23.482], [4.137, 9.892, 23.436], [9.299, 8.184, 19.317], [4.095, 8.143, 21.48], [4.218, 8.049, 19.357], [8.093, 1.14, 23.056], [1.372, 1.138, 21.675], [0.259, 9.887, 21.96], [6.68, 0.596, 15.378], [8.904, 4.733, 19.429], [0.634, 5.949, 16.044], [5.506, 2.889, 21.958], [1.698, 9.509, 16.105], [7.788, 4.496, 17.54], [10.499, 2.83, 19.819], [1.37, 4.64, 21.679], [1.696, 6.387, 23.497], [4.139, 6.39, 23.433], [10.537, 9.903, 19.818], [6.944, 9.89, 23.484], [9.382, 10.558, 15.021], [10.355, 1.056, 17.83], [9.341, 4.645, 21.474], [4.092, 4.643, 21.477], [9.385, 6.388, 23.438], [7.986, 9.893, 19.614], [1.372, 8.134, 21.678], [6.66, 9.996, 18.087], [5.505, 9.89, 21.961], [6.84, 6.469, 17.327], [1.944, 1.259, 14.699], [6.621, 8.14, 21.668], [1.695, 8.082, 9.638], [4.778, 1.377, 14.651], [8.795, 8.597, 15.449], [4.326, 4.973, 15.936], [0.73, 10.215, 14.071], [4.245, 5.906, 12.41], [5.914, 6.065, 15.672], [5.556, 3.171, 16.131], [8.496, 3.275, 15.104], [7.88, 2.999, 19.639], [8.058, 1.553, 14.283], [5.597, 8.149, 17.86], [2.015, 7.428, 15.025], [0.375, 8.075, 17.992], [10.476, 6.336, 19.838], [8.505, 6.557, 16.146], [2.346, 8.972, 13.256], [10.279, 4.587, 17.956], [3.028, 6.405, 16.838], [8.12, 6.084, 13.117], [9.405, 4.766, 16.038], [3.592, 6.003, 14.226], [9.669, 1.899, 12.997]]}, "run_times": ["melt and quench of 2 cells with the learned potential PET-MAD, 64 runs (167 atoms): 2,199 to 8,080 s each on 4 vCPUs (AMD EPYC, Intel Xeon).", "r²SCAN relaxation in VASP, 128 runs (167 atoms): 835 to 5,429 s each on 16 vCPUs (AMD EPYC, Intel Xeon).", "HSE06 single point in VASP, 4 runs (167 atoms): 1,705 to 3,071 s each on 16 vCPUs (AMD EPYC, Intel Xeon)."]}